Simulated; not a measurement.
{"formula": "AgCdScCl6", "space_group": "P-31c", "property": "relaxed structure and formation energy", "method": {"name": "r²SCAN+rVV10", "program": "dft"}, "notes": ["A learned potential took the relaxation's first steps, and DFT finished it. No distortion of lower symmetry was looked for, except any that an order of spins or orbitals brings, so the crystal may be unstable against one.", "The hull is built from a list of measured and predicted phases of these elements, in the same method. Most of those were relaxed by a learned potential and then loosely by DFT, which in a few left the potential's cell as it was.", "In our tests the cohesive energies of 22 transition metals missed by 0.4 eV per atom on average, and a compound carries its elements' errors in proportion.", "Our list of phases has no other structure of this formula, so none was compared.", "r²SCAN+rVV10 puts Cu's and Ag's filled d levels too high, so such a compound's gap is typically 1 to 2 eV too narrow, and can close."], "structure": {"cell": {"a": 6.504, "c": 11.801}, "sites": [["Ag", "2b", 0, 0, 0], ["Cd", "2c", "1/3", "2/3", 0.25], ["Sc", "2d", "2/3", "1/3", 0.25], ["Cl", "12i", 0.0153, 0.3584, 0.628]], "relaxed_in": "r²SCAN+rVV10", "before_relaxation": {"source": "a calculated one from the Alexandria database", "space_group": "P-31c", "cell": {"a": 6.608, "c": 12.139}, "sites": [["Ag", "2b", 0, 0, 0], ["Cd", "2c", "1/3", "2/3", 0.25], ["Sc", "2d", "2/3", "1/3", 0.25], ["Cl", "12i", 0.0175, 0.3609, 0.6307]]}}, "values": {"formation_energy_eV_per_atom": -1.73, "energy_above_hull_meV_per_atom": 12, "cohesive_energy_eV_per_atom": 3.57, "band_gap_eV": 3.12, "gap_is_direct": false, "least_direct_gap_eV": 3.14, "density_g_per_cm3": 3.67, "volume_Å3_per_atom": 24.02, "magnetic_order": "none", "dimensions_of_bonding": 3, "is_polar": false, "nearest_neighbours_Å": {"Sc–Cl": 2.49, "Cd–Cl": 2.62, "Ag–Cl": 2.74}, "neighbours": {"Ag": "6 Cl at 2.74 Å [AgCl₆ octahedron]", "Cd": "6 Cl at 2.62 Å [CdCl₆ octahedron, angles 83 to 93°]", "Sc": "6 Cl at 2.49 Å [ScCl₆ octahedron]", "Cl": "1 Sc at 2.49 Å, 1 Cd at 2.62 Å and 1 Ag at 2.74 Å"}, "shortest_distances_of_other_pairs_Å": {"Cd–Sc": 3.75}, "lowest_mixture_of_other_formulas": [{"formula": "ScCl3", "space_group": "R-3", "share_of_atoms": 0.444, "formation_energy_eV_per_atom": -2.51, "structure_is_from": "the Materials Project"}, {"formula": "CdCl2", "space_group": "R-3m", "share_of_atoms": 0.333, "formation_energy_eV_per_atom": -1.429, "structure_is_from": "the Materials Project"}, {"formula": "AgCl", "space_group": "Fm-3m", "share_of_atoms": 0.222, "formation_energy_eV_per_atom": -0.673, "structure_is_from": "the Materials Project"}], "energy_above_that_mixture_meV_per_atom": 12}, "notes_on_the_results": {"notes": ["Through its 6 Cl, Ag shares corners with 6 Cd and 6 Sc. Through its 6 Cl, Cd shares edges with 3 Sc, and corners with 6 Ag. Through its 6 Cl, Sc shares edges with 3 Cd, and corners with 6 Ag.", "The formation energy is relative to fcc Ag, hcp Cd, hcp Sc (ferromagnetic in r²SCAN+rVV10, unlike the real metal; the moments lower that metal by about 40 meV per Sc atom) and Cl₂ molecules.", "No moments survive from a start with parallel spins.", "The band gap is indirect, from M to a point near k = (0.33, 0.33, 0.38). The least direct gap lies at M. Here k is in the reciprocal axes of the conventional cell."], "on_the_method": {"known_error": "On compounds with a large volume per atom in our tests, it missed measured formation enthalpies by 0.06 eV per atom and volumes by 1.7% on average. Its competing phases and elements may have used any of our builds. Put on one zero, their energies agreed within 0.13 meV per atom in nine of ten, but about one magnetic run in fifty ended in another state."}}, "run_times": {"relaxation_and_ground_state": ["The learned potential PET-MAD, first guess at the structure, which DFT may not use (18 atoms): 17 s on 4 vCPUs (AMD EPYC).", "r²SCAN+rVV10 single point (18 atoms, 32 k-points, spin-polarised): 19 s on 4 vCPUs (Intel Xeon).", "r²SCAN+rVV10 single point (18 atoms, 144 k-points): 10 s on 16 vCPUs (Intel Xeon).", "r²SCAN+rVV10 relaxation (18 atoms, 32 k-points, 5 steps): 12 s on 16 vCPUs (Intel Xeon).", "r²SCAN+rVV10 single point with band energies, 4 runs (18 atoms, 32 k-points): from 4 s (bands at 15 k-points) to 7 s (bands at 31 k-points) on 16 vCPUs (AMD EPYC), summing to 23 s.", "Together these used 14 vCPU-minutes."]}}